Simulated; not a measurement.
{"formula": "Y2ZnO4", "space_group": "C2/m", "property": "refractive index and optical absorption", "method": {"name": "r²SCAN by independent particles, moved to HSE06's gap, without excitons, local fields, phonons or spin–orbit coupling", "program": "dft", "known_error": "In our tests on 54 crystals with direct gaps over 1.2 eV, it missed the refractive index measured below the gap by 3% on average, while Abbe numbers were about a quarter too high, and absorption near the edge was often only half the measured."}, "notes": ["The remaining notes are on the crystal's structure and ground state.", "The gap in r²SCAN is typically 20 to 30% too narrow, by our tests."], "structure": {"cell": {"a": 13.357, "b": 3.541, "c": 9.724, "beta": 121.08}, "sites": [["Y", "4i", 0.1132, 0, 0.4517], ["Y", "4i", 0.3433, 0, 0.1874], ["Zn", "4i", 0.349, 0, 0.7898], ["O", "4i", 0.0809, 0, 0.6544], ["O", "4i", 0.2548, 0, 0.3677], ["O", "4i", 0.298, 0, 0.9326], ["O", "4i", 0.4546, 0, 0.7211]], "relaxed_in": "r²SCAN", "starting_structure": "a guess, made by putting other elements into another crystal's structure, and relaxing or resizing it with learned potentials"}, "values": {"refractive_index_at_long_wavelengths": 1.89, "electronic_permittivity": 3.58, "refractive_index_at_589_nm": 1.92, "refractive_index_at_589_nm_by_polarisation": {"nearly perpendicular to the bc plane": 1.9, "along b": 1.92, "at 8° from c": 1.94}, "birefringence_at_long_wavelengths": 0.038, "birefringence_at_589_nm": 0.039, "abbe_number": 42, "onset_of_direct_absorption_at_1_per_μm_eV": 4.84, "onset_above_band_gap_eV": 0.21, "onset_of_direct_absorption_at_10_per_μm_eV": 6.29, "direct_absorption_at_589_nm_per_μm": 0, "efficiency_of_an_ideal_solar_cell_0.5_μm_thick_by_direct_absorption_percent": 0.0}, "ground_state": {"method": "r²SCAN", "program": "dft", "energy_above_hull_meV_per_atom": 63, "magnetic_order": "none"}, "notes_on_the_results": {"notes": ["Every transition is moved up by 1.09 eV, which makes the least direct gap 4.63 eV, as in HSE06. That is also its band gap.", "The transition across r²SCAN's least direct gap, at Γ, is weak: its Kane energy 2|p|²/m is 0.66 eV, as a mean over polarisations. The first transition at that point whose mean Kane energy is 1 eV or more lies 2.11 eV higher.", "Some polarisation reaches 1 per μm at 4.66 eV, and at 5.14 eV all of them do, a spread of 0.49 eV. The first polarisation lies at 43° from a and the last along b, 90° apart.", "Up to 12 eV, the mean ε₂, smoothed, has peaks of 5.3 at 9.9 eV and 5.9 at 11.3 eV.", "The onsets share the error of HSE06's gap. In our tests on crystals other than halides to which it gave 4 to 6 eV, HSE06 missed 14 measured band gaps by 0.4 eV on average, nearly always too narrow, and 28 edges of absorption by as much, either way."]}, "run_times": {"this_property": ["HSE06 single point with band energies (14 atoms, 36 k-points, bands at 2 k-points): 16 s on 16 vCPUs (AMD EPYC).", "r²SCAN single point with independent-particle optics, 2 runs (14 atoms, 108 k-points): 23 s (1 k-point for the optics, 45 empty bands) and 5.2 min (63 empty bands) on 4 vCPUs (AMD EPYC).", "Together these used 27 vCPU-minutes."]}}